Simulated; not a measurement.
{"film": "NiAl", "face": "NiAl(100)", "precursor": "Ni(CO)4", "co_reactants": ["AlCl3", "H2"], "about": "A calculated cycle of thermal atomic layer deposition (ALD), in growth on one face of the film itself, so it says nothing of nucleation on another material. Its values are calculated, and use a measurement only where they say so. The precursor and the process may never have been tried, and volatility wasn't calculated. * marks an adsorbed species, (g) a gas and (s) a solid. Formulas show which atoms are joined, and no multiple bonds.", "caveat": "In rev-vdW-DF2's tests of this slab with Cl, CO and an adatom, a finer k-mesh than the energies' moved an energy of adsorption by up to 0.02 eV (1.4%), a wider cell (where the site was the same) by 0.007 eV (0.4%), and more held layers by 0.03 eV (1.9%), where the percentages are of those energies' mean size.", "series": ["Thermal ALD on NiAl(100) with AlCl3 and then H2, in which the metal's precursor changes", "Thermal ALD on NiAl(100) from Ni(CO)4, in which the co-reactant changes", "Thermal ALD from Ni(CO)4 and AlCl3 and then H2, in which the film or its face changes"], "conditions": "Ni(CO)4 at 10 Pa for 2 s, then AlCl3 at 100 Pa for 10 s, then H2 at 100 Pa for 10 s, each followed by 5 s in vacuum. Single AlCl3 units are in equilibrium with larger molecules, which are taken to land as such units with no barrier.", "method": {"slab": "The slab was cut from the crystal at rev-vdW-DF2's lattice (a = 2.881 Å), and is 8.6 Å thick, with its lowest 57% of atoms held and Al outermost. In rev-vdW-DF2 its surface energy is 26% above that of the lowest face that was tried, (110), at chemical potentials midway between those of the film's equilibria with its two neighbouring solids.", "dft": "Plane-wave PAW DFT in our DFT code. Each adsorbed fragment and each step was calculated alone on a slab about 11 to 14 Å wide. Learned potentials proposed poses and paths, and rev-vdW-DF2 gave the structures and the adsorbates' harmonic vibrations. r²SCAN+rVV10, optB88-vdW and RPBE are single points on those. optB88-vdW is close kin to rev-vdW-DF2, so their agreement shows little. RPBE has no dispersion, and can leave a molecule unbound on those structures, which acts as a false barrier to its landing, so its kinetics means little for bulky precursors.", "network": "The steps were listed by rule: the loss of each ligand, the scissions of small fragments, chosen transfers of H and of ligands, and the ways to volatile products. A step outside that list may be faster. A metal complex or silane that any of our cycles doses is taken only in the pose in which it lands, even where a step makes it on the face. Some have a form that is lower by 0.2 to about 2 eV, so such a step can be far too slow. No step here joins C* to C2*, which can matter. The co-reactant by itself runs on all this cycle's steps, which depend on the precursor's ligands, so its own deposit, and whether growth counts as self-limited, can differ greatly between cycles on one face.", "rates": "Harmonic transition-state theory, on the adsorbates' own modes less a saddle's lowest, with those under 50 cm⁻¹ raised to that, and ideal gases with their full entropy. There's no tunnelling, and equivalent paths count once. Diffusion and a molecule's landing in its adsorbed state are assumed to have no barrier. An atom joins or leaves a solid, with no barrier, as a bare adatom. On a flat face a lone one usually lies well above the solid, so the last ligand may leave more easily at a real step or island. A metal atom can also do so with one of the face's O, as at a kink, and in a further run with one halogen. Either can give etching, which may or may not be real. Where DFT's layers of a compound film's own elements, or of Al or Zn, gather into islands, atoms also pass straight between those and the solids, which can speed etching as well as growth, though a step's values are a lone adatom's. Other atoms first have to leave theirs.", "simulation": "Our own mean-field rate equations, with 15 sites a nm² and nothing fitted to measurements, ran from the clean face for up to 100 cycles. Residues can go on building up for thousands, so even a growth that isn't marked as still changing may later fall, or stop. By-products never return, one with a metal, Si or B but no C or H leaves no faster than its vapour pressure in that functional allows (where it isn't also a reactant, and the calculated solids and 100 Pa of O2 can make it up; RPBE's is often many powers of ten above the others', and can give false etching), and the face keeps its structure. In a cycle, residues stay on top and block the face, and a solid that their chemical potentials favour is only noted. The precursor was also run by itself, on the steps that all its cycles on this face share, and once more with its metal's carbides, nitrides, oxides and phosphides free to grow and one atomic layer of the film within reach. Any carbon of its own can also become graphite, with no barrier, in a third such run, and in no other. In those three its own O, and its N except on a nitride, are crowded as its other fragments are. No other solid has a surface of its own, so the model can miss the growth of an oxide that ends a real window. The cycles ended sooner only where they repeated exactly, or were very slow to integrate. Any others are marked as still changing if their deposit varied by over 5% plus 0.005 atoms a nm² in the last 30, unless they swing. A swing's mean can depend on the time steps. The metal and each calculated compound of the film's two elements can grow, with no barrier to nucleation or to mixing, though a bare metal atom reaches a compound only through its pure solid, and one atomic layer of the earlier film can react in each cycle, or in the whole of a reactant's run by itself. Many windows rest on that depth. Bare foreign adatoms that are under 1e-20 a site name no solid, unless the face also holds islands of them, or bare carbon chains.", "crowding": "A fragment's binding weakens as in DFT's layers of it, or of one with the same two or more atoms other than H, and steeply beyond the densest, which a small cell can make too sharp for a large ligand. Any other, and NH3, is raised by the layer's spreading pressure times its van der Waals footprint, and if it's volatile by at most its binding. Any attraction in DFT's layers is left out, unless single atoms gather into islands. A gas with a calculated vapour pressure counts as volatile above 1e-4 Pa, a sharp switch that can itself start or stop the growth. Only this cycle's own layers lend their curves, so another cycle on this face may crowd the same fragment differently. A molecule that may lie on top of the layer takes almost no room, so one that evaporates slowly can pile up past a layer. A metal complex's saddle is raised as its reactants are, and any other by the mean of its two sides. There are no hydrogen bonds between unlike species, so NH3 and H2O are hindered too much. In 5678 of our rev-vdW-DF2 calculations of a fragment or a saddle in a layer of another, made after this rule was chosen, the mean rise was 0.52 eV, and 0.80 eV by this rule, whose mean error was 0.50 eV (77% of the rises' mean size). 40% of those layers were of O, CO, Cl or F, and 75% on pure metals. A full layer can jam, since a step's products need their whole size in it, which can give a false lack of growth. Growth can be very sensitive to those sizes: making one residue 7% smaller cut one cycle's a hundredfold, and giving fragments that differ only in H their own sizes, in place of one, moved some onsets by over 200 K, in several functionals alike. The model also assumes that H crowds only H, that bare metal atoms crowd only each other, that a co-reactant's own O, N, halogen, Si, B, Al or Zn species crowd only each other (but for O beside a halide or oxide precursor), and that all the rest crowd each other. In DFT's layers those groups do crowd each other. The assumption stands in for a real layer's defects and for reactions on top of it, so the groups' amounts can add up to more than a real face holds. One further run has a single group."}, "checks_against_measurements": ["This model missed our pass mark against published processes (70% of each outcome right, and temperatures within 50 K, better than guessing their median and 75% in order). So did an earlier version, whose cases guided its changes. It ran at its own doses, on flat faces, and is fitted to no case, but wasn't built blind to any. Growth counted, self-limited or not, at any temperature that the paper tried, unless one foreign solid stayed favoured. The figures are rev-vdW-DF2's. Its new cases are too few for a pass. Of 6 processes that grew the metal, it grew it in 3, but all of those are just old cases with one more dose. In 6 that grew an oxide or a nitride, it grew no metal, but nothing else either. For 7 precursors, its temperatures of decomposition were a mean 219 K from the published ones (42% of the absolute temperature; +162 K with its sign), or 120 K (23%; +40 K) if their carbon can become graphite, against 85 K for guessing their median. Many of the published ones are only upper bounds, and one is disputed. On the old cases, which are no test of the changes, it grew the metal in 19 of the 24 that did (RPBE in 4, and rev-vdW-DF2 in 2 if every adsorbate crowds every other), and wrongly in 3 of the 11 that didn't. It was off by 78 K (16%; +58 K) in 18 lowest reported temperatures of growth, against 47 K for guessing, and by 267 K (50%; +255 K) in 8 of decomposition, or 126 K (24%; +37 K) with graphite, against 86 K. Temperatures outside 50 to 650 °C count as those ends, and without graphite 9 of the 15 precursors didn't decompose below 650 °C. Most of the processes that grew the metal burn the ligands of Ru, Rh or Ir, and none confirms the model's growth from a chloride, or of a silicide or an aluminide.", "The model also missed our pass mark on published processes for Co, Cu, Ni, Pt, W and four nitrides, with no silicide or aluminide among them. They were listed beforehand, but the model was then changed after runs on closely related cycles, and a few weren't calculated. In rev-vdW-DF2 it grew the metal in 13 of 15 that did (7 if every adsorbate crowds every other, and 4 in RPBE), though two of those were only a Cu precursor's own decomposition. The count stayed at 13 until more of nitrogen's steps were added, which made it 14, but that came after these results had been seen, so the gain is no test. It grew the metal in just 2 of 12 more that had been set aside as poorer tests. It grew a conducting nitride in 2 of 10 that did, and only from 450 °C. Of 28 that gave an oxide, another nitride or nothing, it wrongly grew the conductor in 11 (4 with that crowding), and nothing in 14. With O₂ or O₃ as the only co-reactant, all 12 processes of Co, Cu, Ni and W really gave oxides, but it gave the metal in 7. It was off by a mean 122 K (23% of the absolute temperature; +89 K with its sign) in 11 lowest reported temperatures of growth, most of all on the nitrides, against 79 K for guessing their median. In 11 temperatures of decomposition, many only bounds and none on Cu or Ni, it was off by 264 K (51%; +264 K), or 135 K (26%; +84 K) with graphite, against 66 K. Those figures count as 650 °C the 2 that didn't grow below that, and the 7 that didn't decompose (1 with graphite).", "Against the tabulated enthalpies of 26 whole reactions of 12 precursors (halides, carbonyls and RuO₄), for each molecule of precursor, the mean absolute error was 1.57 eV (47% of the mean size) in rev-vdW-DF2, 1.59 (47%) in r²SCAN+rVV10, 1.94 (57%) in optB88-vdW and 1.76 (52%) in RPBE. Every one was too far uphill in every method, so the methods' spread doesn't show this error. VASP repeated three of them in all but RPBE, and was a further 0.05 to 0.36 eV uphill (2% to 13% of the error). In rev-vdW-DF2, 93 differences between them of over 0.3 eV (5.1 on average) were 15% off, and 95% had the right sign. So rev-vdW-DF2 missed our pass mark (0.5 eV and 15%). For 3 that burn two precursors' ligands, the mean absolute error was 5.53 eV (8.9% of the mean size) in rev-vdW-DF2, 4.46 (7.1%) in r²SCAN+rVV10, 5.67 (9.1%) in optB88-vdW and 4.88 (7.8%) in RPBE. So rev-vdW-DF2 missed our pass mark (the same).", "Against 15 barriers of small molecules on Ru, Rh, Ir and NiAl, derived from measurements (three are those of functionals that match molecular beams, one of them RPBE), the mean absolute error was 0.41 eV (46% of the mean size) in rev-vdW-DF2, 0.50 (55%) in r²SCAN+rVV10, 0.35 (39%) in optB88-vdW and 0.16 (18%) in RPBE. On average rev-vdW-DF2 put the 7 from the gas 0.56 eV (77%) too low, the 5 splittings on the surface 0.29 eV (31%) too low and the 3 recombinations 0.28 eV (22%) too high. In rev-vdW-DF2, 29 differences between them of over 0.2 eV (0.87 on average) were 58% off, and 86% had the right sign. So rev-vdW-DF2 missed our pass mark (0.2 eV and 25%, with differences under 50% off and 85% right in sign). RPBE met it. Trends between faces are barely tested. No measured case had a halogen, a precursor or a large ligand, or was on Mo or a silicide.", "Against 9 binding energies of H, O and small molecules on Ru, Rh and Ir, derived from measurements, the mean absolute error was 0.33 eV (29% of the mean size) in rev-vdW-DF2, 0.49 (43%) in r²SCAN+rVV10, 0.33 (29%) in optB88-vdW and 0.29 (25%) in RPBE. In rev-vdW-DF2, all of them were too strong. RPBE's error is mostly that of NH₃ and two alkanes, which it binds too weakly or not at all. In rev-vdW-DF2, 7 differences between them of over 0.2 eV (0.61 on average) were 25% off, and 100% had the right sign. So rev-vdW-DF2 missed our pass mark (0.2 eV and 25%, with differences under 50% off and 85% right in sign). Trends between faces are barely tested. No measured case had a halogen, a precursor or a large ligand, or was on Mo or a compound."], "this_network": {"fragments": 52, "steps": {"with a saddle": 66, "with no saddle on their lowest proposed path": 4, "with an estimated top": 3, "dropped, since a fragment of theirs falls apart by itself": 2, "left out for want of a value": 1}, "layers": 14, "left_out": ["AlCl* + H* → Al* + HCl*"]}, "how_steps_are_given": "Each functional's list is the reaction energy and the barrier (electronic, in eV), and log10 of the rate constant per second at 200, 300 and 400 °C. All are for the bare face, and count from reactants that lie apart, so crowding changes them. A rate is the constant times each reactant's coverage, and a landing's is for one site at its dose's pressure. The bonds and the prefactor are rev-vdW-DF2's, and the prefactor goes with the electronic barrier at 300 °C. The lists of fastest steps rank only scissions, chosen transfers and desorption, and not additions or most other reverse steps, which may be faster.", "cycle": {"simulation": "rev-vdW-DF2's at 125 °C", "outcome": "unlimited growth, off the film's composition, with solid C favoured; the precursor by itself deposits more if its residues can form Ni3C (which is unstable to its elements at 300 °C, and so stands for an impure film)", "its last cycle's balance for each Ni atom, to two figures, without traces but with side reactions, which an endless supply of gas can make huge": "Ni(CO)4(g) + 0.049 H2(g) → 0.021 Ni3Al(s) + 0.92 Ni(s) + 4 CO(g) + 0.093 HCl(g)", "route": "One closed route along that cycle's net flows, for one unit of Ni. Others run beside it, so its net reaction needn't be the balance. On balance this route takes up no AlCl3 and H2.", "net": {"reaction": "Ni(CO)4(g) → Ni(s) + 4 CO(g)", "electronic energy, and free energy at 200, 300 and 400 °C with each gas at 1 bar, in eV": {"rev-vdW-DF2": [2.85, 0.69, 0.28, -0.12], "r²SCAN+rVV10": [2.96, 0.81, 0.4, 0.0], "optB88-vdW": [2.76, 0.6, 0.19, -0.21], "RPBE": [2.65, 0.5, 0.09, -0.31]}, "agreement": "The functionals agree on the sign at 300 °C, where they differ by up to 0.31 eV, or 129% of its mean size.", "by_other_methods": {"about": "Enthalpy at 298 K, partly from measurement. The gases and the solid's free atoms are in each method, in Gaussians, with rev-vdW-DF2's vibrations. The atoms condense by their elements' measured enthalpies of sublimation (CRC Handbook, 2000), and a compound forms from its elements in rev-vdW-DF2. It has no spin–orbit coupling, whose lowering of a heavy atom would put deposition further downhill. No rate or simulation uses it. Against the tabulated enthalpies of 12 reductions of gaseous halides and oxides by H₂, the mean absolute error was 0.46 eV (20% of the mean size) in ωB97M-V, 0.55 (23%) in ωB97M(2) and 0.35 (15%) in CCSD(T). So ωB97M-V missed our pass mark (0.5 eV and 15%). On the 26 reactions by which the slabs' methods were checked, the mean absolute error was 0.72 eV (21% of the mean size) in ωB97M-V, 0.85 (25%) in ωB97M(2) and 0.32 (9.4%) in CCSD(T). On the 3 that burn ligands, the mean absolute error was 1.68 eV (2.7% of the mean size) in ωB97M-V, 1.68 (2.7%) in ωB97M(2) and 0.32 (2.1%) in CCSD(T) (on the 1 that gave a value). No scored case had Rh or Ir. The double hybrid ωB97M(2) can break down on Ni and Co complexes: it gives 4.0 eV for Ni(CO)4 → Ni + 4 CO, over twice CCSD(T)'s 1.9. No scored case had Co.", "enthalpy_at_25_°C_eV": {"CCSD(T)": 1.86, "ωB97M-V": 0.74, "ωB97M(2)": 4.01}}}, "doses": [{"dose": "Ni(CO)4", "sum": "Ni(CO)4(g) → Ni(s) + 4 CO(g)", "steps": [{"step": "Ni(CO)4(g) → Ni(CO)4*", "rev-vdW-DF2": [-2.13, 0.0, 3.8, 3.7, 3.7], "r²SCAN+rVV10": [-2.44, 0.0, 3.8, 3.7, 3.7], "optB88-vdW": [-2.21, 0.0, 3.8, 3.7, 3.7], "RPBE": [-0.58, 0.0, 3.8, 3.0, 2.3]}, {"step": "Ni(CO)4* → Ni(CO)3* + CO*", "note": "Its lowest proposed path had no saddle. Any further barrier is the height of a pose on that path over the lowest one.", "rev-vdW-DF2": [-1.05, 0.0, 13.0, 13.1, 13.1], "r²SCAN+rVV10": [-1.05, 0.05, 12.6, 12.7, 12.8], "optB88-vdW": [-1.03, 0.0, 13.0, 13.1, 13.1], "RPBE": [-1.06, 0.0, 13.0, 13.1, 13.1], "log10_prefactor": 13.1}, {"step": "Ni(CO)3* → Ni(CO)2* + CO*", "rev-vdW-DF2": [-1.46, 0.01, 12.5, 12.5, 12.5], "r²SCAN+rVV10": [-1.73, 0.0, 12.6, 12.6, 12.6], "optB88-vdW": [-1.47, 0.02, 12.4, 12.4, 12.5], "RPBE": [-1.16, 0.0, 12.6, 12.6, 12.6], "bonds_at_the_saddle": "Ni–C 2.12 Å", "log10_prefactor": 12.6}, {"step": "Ni(CO)2* → Ni(CO)* + CO*", "rev-vdW-DF2": [-0.27, 0.73, 5.2, 6.6, 7.5], "r²SCAN+rVV10": [-0.2, 0.92, 3.3, 4.9, 6.1], "optB88-vdW": [-0.36, 0.66, 6.0, 7.2, 8.0], "RPBE": [0.09, 0.73, 5.2, 6.6, 7.5], "bonds_at_the_saddle": "Ni–C 2.69 Å", "log10_prefactor": 13.0}, {"step": "Ni(CO)* → Ni* + CO*", "rev-vdW-DF2": [0.23, 1.1, 1.2, 3.2, 4.6], "r²SCAN+rVV10": [0.27, 1.28, -0.7, 1.7, 3.3], "optB88-vdW": [0.16, 1.06, 1.6, 3.6, 4.9], "RPBE": [0.59, 1.1, 1.2, 3.2, 4.6], "bonds_at_the_saddle": "Ni–C 2.65 Å", "log10_prefactor": 12.9}, {"step": "CO* → CO(g)", "times": "4", "rev-vdW-DF2": [1.83, 1.83, -2.1, 1.2, 3.5], "r²SCAN+rVV10": [2.04, 2.04, -4.4, -0.7, 1.9], "optB88-vdW": [1.85, 1.85, -2.3, 1.0, 3.4], "RPBE": [1.1, 1.1, 5.6, 7.6, 8.9], "log10_prefactor": 17.3}, {"step": "Ni* → Ni(s)", "reaction_energy_eV": {"rev-vdW-DF2": 0.21, "r²SCAN+rVV10": -0.05, "optB88-vdW": 0.28, "RPBE": 0.38}}]}]}, "competing_reactions": {"fastest_steps_of_each_reactant_and_ligand": {"Ni(CO)4*": [{"step": "Ni(CO)4* → Ni(CO)3* + CO*", "values": "as above"}, {"step": "Ni(CO)4* → Ni(CO)4(g)", "rev-vdW-DF2": [2.13, 2.13, -3.7, 0.2, 2.9], "r²SCAN+rVV10": [2.44, 2.44, -7.0, -2.5, 0.6], "optB88-vdW": [2.21, 2.21, -4.6, -0.5, 2.3], "RPBE": [0.58, 0.58, 12.8, 13.1, 13.1], "log10_prefactor": 18.9}], "AlCl3*": [{"step": "AlCl3* → AlCl2* + Cl*", "rev-vdW-DF2": [-0.01, 0.26, 10.3, 10.7, 11.1], "r²SCAN+rVV10": [0.01, 0.34, 9.5, 10.1, 10.5], "optB88-vdW": [0.01, 0.26, 10.3, 10.8, 11.2], "RPBE": [-0.06, 0.24, 10.5, 11.0, 11.3], "bonds_at_the_saddle": "Al–Cl 3.29 Å", "log10_prefactor": 13.1}, {"step": "AlCl3* → AlCl3(g)", "rev-vdW-DF2": [2.74, 2.74, -12.0, -7.1, -3.7], "r²SCAN+rVV10": [2.91, 2.91, -13.8, -8.6, -5.0], "optB88-vdW": [2.8, 2.8, -12.7, -7.7, -4.2], "RPBE": [1.88, 1.88, -2.9, 0.4, 2.7], "log10_prefactor": 17.0}], "H2*": [{"step": "H2* → H2(g)", "rev-vdW-DF2": [0.04, 0.04, 11.3, 11.2, 11.1], "r²SCAN+rVV10": [0.03, 0.03, 11.4, 11.3, 11.2], "optB88-vdW": [0.05, 0.05, 11.2, 11.1, 11.0], "RPBE": [0.0, 0.0, 11.7, 11.5, 11.4], "log10_prefactor": 11.5}, {"step": "H2* → 2 H*", "rev-vdW-DF2": [-1.0, 0.2, 8.2, 8.5, 8.6], "r²SCAN+rVV10": [-1.13, 0.22, 7.9, 8.3, 8.5], "optB88-vdW": [-1.07, 0.22, 8.0, 8.3, 8.5], "RPBE": [-0.84, 0.32, 6.9, 7.4, 7.7], "bonds_at_the_saddle": "H–H 0.83 Å", "log10_prefactor": 10.2}], "CO*": [{"step": "CO* → C* + O*", "rev-vdW-DF2": [-1.71, 0.45, 8.3, 9.1, 9.7], "r²SCAN+rVV10": [-1.8, 0.53, 7.5, 8.4, 9.1], "optB88-vdW": [-1.84, 0.38, 9.0, 9.7, 10.2], "RPBE": [-1.76, 0.46, 8.1, 9.0, 9.6], "bonds_at_the_saddle": "C–O 2.03 Å", "log10_prefactor": 13.0}, {"step": "CO* → CO(g)", "values": "as above"}]}, "the_precursor_alone": {"about": "One dose and purge of the precursor on the clean face at 400 °C, in rev-vdW-DF2's simulation.", "gases_given_off_less_taken_up_per_nm2": {"CO(g)": 7000, "Ni(CO)4(g)": -1800}, "left_on_each_nm2": {"Ni*": 12, "O*": 5.2, "C*": 5.2}, "one_of_its_routes": "Ni(CO)4(g) → Ni(s) + 4 CO(g)", "steps": [{"step": "Ni(CO)4(g) → Ni(CO)4*", "values": "as above"}, {"step": "Ni(CO)4* → Ni(CO)3* + CO*", "values": "as above"}, {"step": "Ni(CO)3* → Ni(CO)2* + CO*", "values": "as above"}, {"step": "Ni(CO)2* → Ni(CO)* + CO*", "values": "as above"}, {"step": "Ni(CO)* → Ni* + CO*", "values": "as above"}, {"step": "CO* → CO(g)", "times": "4", "values": "as above"}, {"step": "Ni* → Ni(s)", "values": "as above"}]}, "by_thermodynamics": {"about": "Each reactant's most favourable overall reaction by itself or with the film, whatever its rate, among the calculated solids and this network's gases, by rev-vdW-DF2's free energy at 300 °C.", "Ni(CO)4": {"reaction": "49/6 NiAl(s) + Ni(CO)4(g) → 11/6 Ni5Al3(s) + 4/3 Al2O3(s) + 4 C(s)", "electronic energy, and free energy at 200, 300 and 400 °C with each gas at 1 bar, in eV": {"rev-vdW-DF2": [-13.51, -11.48, -11.09, -10.68], "r²SCAN+rVV10": [-14.37, -12.34, -11.94, -11.54], "optB88-vdW": [-14.27, -12.24, -11.84, -11.44], "RPBE": [-9.69, -7.66, -7.27, -6.86]}, "agreement": "The functionals agree on the sign at 300 °C, where they differ by up to 4.67 eV, or 44% of its mean size."}, "AlCl3": {"reaction": "AlCl3(g) → 1/2 [AlCl3]2(g)", "electronic energy, and free energy at 200, 300 and 400 °C with each gas at 1 bar, in eV": {"rev-vdW-DF2": [-0.63, -0.22, -0.14, -0.06], "r²SCAN+rVV10": [-0.72, -0.3, -0.23, -0.15], "optB88-vdW": [-0.65, -0.24, -0.16, -0.08], "RPBE": [-0.46, -0.05, 0.03, 0.11]}, "agreement": "The functionals disagree on the sign at 300 °C, where they differ by up to 0.26 eV, or 186% of its mean size."}, "H2": "none"}, "decomposition_in_the_gas": {"method": "Single points in Gaussian bases in our DFT code, on PBE0-D3(BJ) structures, for the single steps that a search with the learned potential OrbMol-v2 found likeliest. Saddles have transition-state theory's rates, and bonds that break without one a ceiling, from rejoining at every collision. The rates are for 10 Pa of the vapour in 100 Pa of N2, and are forward ones alone, so less is lost where the products rejoin. Surfaces, chains and routes of several steps aren't counted, and can be far faster. Against 5 measured rates of silanes' and aluminium alkyls' eliminations at high pressure, the rates were off by a mean factor of 18.1 in ωB97M-V, 19.8 in PBE0-D3(BJ) and 86.0 in r²SCAN-D4. As free-energy barriers, in ωB97M-V, 8 differences between them of over 0.2 eV (0.68 on average) were 29% off, and 100% had the right sign. So ωB97M-V missed our pass mark (tenfold, with differences under 50% off and 85% right in sign). No transition metal's rate was checked, nor the slowing at low pressure. These rates aren't in the simulation.", "Ni(CO)4": {"fastest_at_400_°C": "Ni(CO)4 → Ni(CO)3 + CO", "doubts": ["Some of these results are doubtful; see the notes after them."], "log10 of a ceiling on the calculated channels' forward rate per second at 200, 300 and 400 °C": {"ωB97M-V": [4.4, 5.4, 6.0], "PBE0-D3(BJ)": [3.4, 4.7, 5.5], "r²SCAN-D4": [1.8, 3.6, 4.7], "ωB97M(2)": [0.3, 2.5, 3.9], "CCSD(T)": [2.6, 4.2, 5.1]}, "notes_on_the_results": {"doubts": ["ωB97M-V's energy of Ni(CO)4 → Ni(CO)3 + CO is 29 kJ/mol below CCSD(T)'s 131 (both electronic), so the main value is unsure."]}}, "AlCl3": {"fastest_at_400_°C": "AlCl3 → AlCl2 + Cl", "log10 of a ceiling on the calculated channels' forward rate per second at 200, 300 and 400 °C": {"ωB97M-V": [-40.4, -30.4, -24.0], "PBE0-D3(BJ)": [-38.6, -28.8, -22.6], "r²SCAN-D4": [-38.8, -29.1, -22.9], "ωB97M(2)": [-39.3, -29.6, -23.4], "CCSD(T)": [-39.3, -29.6, -23.4]}, "notes_on_the_results": {"doubts": ["The splitting of Al2Cl6 isn't counted as decomposition. In ωB97M-V, 0.134% of the formula units in 10 Pa are single AlCl3 at 100 °C, and 99.8% at 400 °C. The total lacks their reactions with each other, and the oligomers' own channels."]}}, "H2": {"fastest_at_400_°C": "H2 → 2 H", "log10 of a ceiling on the calculated channels' forward rate per second at 200, 300 and 400 °C": {"ωB97M-V": [-39.8, -31.6, -25.8], "PBE0-D3(BJ)": [-38.0, -30.1, -24.5], "r²SCAN-D4": [-39.4, -31.3, -25.6], "ωB97M(2)": [-39.8, -31.6, -25.8], "CCSD(T)": [-40.2, -31.9, -26.1]}}}}, "simulated_growth": {"about": "Simulated every 25 °C. Growth is the metal's atoms a nm² in the last cycle, and counts from 0.15. It's unlimited, as in chemical vapour deposition, if it's over 30 or if a dose of the precursor by itself still deposits over a quarter as much after 200 to 1,900 s of it, on the shared steps, which lack any traps or routes that this cycle's add. That deposit may then still be changing, by tenfold or more. What one reactant deposits otherwise is named at about that share, and etching is a net loss of the metal. Such rates assume an endless supply of gas. Self-limited growth needn't be saturated, since the cycle may clear the residues that stop a reactant by itself. A window is where growth is self-limited, the metal's share of the deposit is within 9 at.% of the film's, the precursor doesn't go on depositing with its residues, and no foreign solid is named. One is named only if it's favoured at the end of every dose (in unlimited growth, of the precursor's), among the elements and the incomplete set of compounds, nearly all binary, that were calculated. The face also has to hold over one atom a nm² of each of its foreign elements, even if only in whole ligands, so a solid may be favoured within a window too. Of several, the one that gains most for each of its atoms is named, though another may be more stable. Wherever growth passed those tests as self-limited, up to five cycles were also run with the precursor's dose 100 times as long, and likewise with that of any co-reactant with Al or Zn. The precursor's part of a deposit is its metal, and that co-reactant's is all the rest. Unless that part was then under 4.5 atoms a nm², or under 7.5 times the usual growth, whole runs followed with the dose 10 and 100 times as long, and one that swings gives its mean. A rise from one length to the next is steep if each usual dose's length adds over 0.15 atoms a nm², and over a quarter of the usual growth. Growth doesn't count as self-limited where that part passes 45 atoms a nm² (80 for the precursor on a metal, with a co-reactant of Si or B, or with one of Al or Zn where the precursor alone deposits under 0.15) with or after a steep rise, even if it then levels off. Where the hundredfold dose gave under 45, but over 13.5 and over 22.5 times the usual growth, a dose 1,000 times as long was run too, which counts only if its own rise is steep. All those runs start from the clean face, which a longer dose can poison sooner, so a rise can be missed. The amounts are given up to 400 °C, and not for the further runs. All four functionals put every checked deposition from a halide, a carbonyl or RuO4 too far uphill, by about half of its enthalpy's mean size, so a lack of growth, or etching, may be false even where they agree.", "doubt": "Any metal from the precursor by itself grows at this compound face's rates, though it would soon cover the face, so such growth may be false. The precursor's carbon has no sink in the model's main runs, so any that stays shuts the face, and limits the growth by assumption. A lack of deposition by the precursor alone, or a window's upper end, is therefore no sign that it's stable. In the other limit, if its carbon can also become graphite with no barrier, which may be too easy, the precursor alone first goes on depositing at 125 °C in rev-vdW-DF2. Only bare C atoms and chains become graphite, so any other fragments can jam the face, and delay that by over 100 K. Near or below the simulated amounts of O*, DFT's layers rebuild the face or react, so their saturation is unsure, and a real face may go on reacting.", "rev-vdW-DF2": {"outcomes": {"50 to 75 °C": "no growth of NiAl, with solid C favoured", "100 °C": "no growth of NiAl, with solid C favoured; the precursor by itself deposits more if its residues can form Ni3C (which is unstable to its elements at 300 °C, and so stands for an impure film)", "125 to 175 °C": "unlimited growth, off the film's composition, with solid C favoured; the precursor by itself deposits more if its residues can form Ni3C (which is unstable to its elements at 300 °C, and so stands for an impure film)", "200 °C": "unlimited growth, off the film's composition, with solid C favoured", "225 to 250 °C": "unlimited growth, off the film's composition, with solid C favoured; the precursor by itself deposits more if its residues can form Ni3C (which is unstable to its elements at 300 °C, and so stands for an impure film)", "275 to 325 °C": "unlimited growth, off the film's composition, with solid C favoured", "350 to 400 °C": "unlimited growth, off the film's composition", "425 to 500 °C": "unlimited growth, off the film's composition, with solid Al2O3 favoured", "525 to 550 °C": "unlimited growth, off the film's composition", "575 to 650 °C": "unlimited growth, off the film's composition, with solid C favoured"}, "°C": [100, 150, 200, 250, 300, 350, 400], "Ni in a cycle": [0.08, 3.1, 36, 300, 510, 170, 6.0], "Al in a cycle": [0, 0.049, 0.2, 0.38, 0.74, 0.79, 1.1], "Ni from the precursor alone, with no sink for its carbon": [0.13, 5.1, 72, 95, 1.9, 8.2, 41], "the same if its residues can form solids": [0.16, 6.9, 73, 200, 7.0, 0.84, 0.36], "Ni from the precursor alone, if its residues can form solids, and its carbon graphite, with no barrier": [0.13, 5.5, 68, 200, 6.9, 0.84, 0.36], "still_changing_in_the_last_cycle": "75, 175 to 200, 275 to 550 and 600 °C", "earlier_cycles_that_did_grow_where_the_last_doesn't,_if_ten_or_more": {"75 °C": 35}, "C left in broken ligands by its first dose": [1.6, 2.3, 2.2, 2.5, 2.9, 4.8, 5.2], "at_100_°C_where_the_cycles_give_no_growth": {"left_on_each_nm2": {"Ni*": 12, "Cl*": 8.4, "H*": 3.8, "O*": 3.1}, "most_limiting_step": "Ni(CO)* → Ni* + CO*, in the dose and purge of Ni(CO)4. Its barrier on the bare face is 1.10 eV. Made ten times faster both ways, it raises the growth a few cycles later from 0.08 to 0.59, the most of 6 tried that pile up no residue. Over the last 20 of 200 more cycles the mean growth is 0.59 with that haste, and 0.08 without. It makes a bare adatom, which real growth may not need."}}, "r²SCAN+rVV10": {"outcomes": {"50 to 125 °C": "no growth of NiAl, with solid C favoured", "150 to 325 °C": "unlimited growth, off the film's composition, with solid C favoured; the precursor by itself deposits more if its residues can form Ni3C (which is unstable to its elements at 300 °C, and so stands for an impure film)", "350 °C": "unlimited growth, off the film's composition, with solid C favoured", "375 to 625 °C": "unlimited growth, off the film's composition, with solid Al2O3 favoured", "650 °C": "unlimited growth, off the film's composition, with solid C favoured"}, "°C": [100, 150, 200, 250, 300, 350, 400], "Ni in a cycle": [0.0088, 0.54, 1.5, 10, 130, 1200, 80], "Al in a cycle": [0.0054, 0, 0.027, 0.092, 0.23, 0.44, 0.57], "Ni from the precursor alone, with no sink for its carbon": [0, 0.15, 1.9, 10, 110, 36, 27], "the same if its residues can form solids": [0, 0.18, 2.6, 17, 170, 100, 4.2], "Ni from the precursor alone, if its residues can form solids, and its carbon graphite, with no barrier": [0, 0.15, 2.6, 17, 170, 98, 4.2], "still_changing_in_the_last_cycle": "125, 250 and 350 to 650 °C", "C left in broken ligands by its first dose": [1.1, 1.5, 2.0, 2.7, 2.7, 2.7, 4.2], "at_125_°C_where_the_cycles_give_no_growth": {"left_on_each_nm2": {"Cl*": 9.1, "H*": 5.2, "Ni*": 4.1, "Ni(CO)*": 4.0}, "most_limiting_step": "Ni(CO)* → Ni* + CO*, in the dose and purge of AlCl3. Its barrier on the bare face is 1.28 eV. Made ten times faster both ways, it raises the growth a few cycles later from 0.095 to 0.72, the most of 5 tried that pile up no residue. Over the last 20 of 200 more cycles the mean growth is 0.48 with that haste, and 0.095 without. It makes a bare adatom, which real growth may not need."}}, "optB88-vdW": {"outcomes": {"50 to 75 °C": "no growth of NiAl, with solid C favoured", "100 to 125 °C": "no growth of NiAl, with solid C favoured; the precursor by itself deposits more if its residues can form Ni3C (which is unstable to its elements at 300 °C, and so stands for an impure film)", "150 to 225 °C": "unlimited growth, off the film's composition, with solid C favoured; the precursor by itself deposits more if its residues can form Ni3C (which is unstable to its elements at 300 °C, and so stands for an impure film)", "250 to 375 °C": "unlimited growth, off the film's composition, with solid C favoured", "400 to 425 °C": "unlimited growth, off the film's composition", "450 to 575 °C": "unlimited growth, off the film's composition, with solid Al2O3 favoured", "600 to 650 °C": "unlimited growth, off the film's composition, with solid C favoured"}, "°C": [100, 150, 200, 250, 300, 350, 400], "Ni in a cycle": [0, 2.9, 12, 61, 110, 140, 84], "Al in a cycle": [0, 0.0092, 0.1, 0.27, 0.55, 0.88, 0.97], "Ni from the precursor alone, with no sink for its carbon": [0.32, 10, 28, 1.6, 0.2, 0.73, 5.5], "the same if its residues can form solids": [0.43, 16, 100, 11, 0.6, 0.23, 0.12], "Ni from the precursor alone, if its residues can form solids, and its carbon graphite, with no barrier": [0.35, 13, 120, 11, 0.6, 0.23, 0.12], "still_changing_in_the_last_cycle": "50, 125, 175 to 275 and 325 to 600 °C", "earlier_cycles_that_did_grow_where_the_last_doesn't,_if_ten_or_more": {"100 °C": 13}, "C left in broken ligands by its first dose": [2.2, 3.2, 3.0, 3.9, 4.4, 5.2, 5.2], "at_125_°C_where_the_cycles_give_no_growth": {"left_on_each_nm2": {"Ni*": 12, "Cl*": 9.0, "O*": 5.2, "C*": 5.1}, "most_limiting_step": "Ni(CO)* → Ni* + CO*, in the dose and purge of Ni(CO)4. Its barrier on the bare face is 1.06 eV. Made ten times faster both ways, it raises the growth a few cycles later from 0.043 to 0.2, the most of 9 tried that pile up no residue. Over the last 20 of 200 more cycles the mean growth is 0.21 with that haste, and 0.025 without. It makes a bare adatom, which real growth may not need."}}, "RPBE": {"outcomes": {"50 to 150 °C": "no growth of NiAl, with solid C favoured", "175 to 225 °C": "self-limited growth, off the film's composition, with solid C favoured", "250 to 275 °C": "unlimited growth, off the film's composition, with solid C favoured; the precursor by itself deposits more if its residues can form Ni3C (which is unstable to its elements at 300 °C, and so stands for an impure film)", "300 to 325 °C": "unlimited growth, with solid C favoured; the precursor by itself deposits more if its residues can form Ni3C (which is unstable to its elements at 300 °C, and so stands for an impure film)", "350 to 375 °C": "unlimited growth, off the film's composition, with solid C favoured", "400 to 425 °C": "growth, off the film's composition, with solid C favoured; the deposit rises steeply with a longer dose of Ni(CO)4, to several layers", "450 to 575 °C": "unlimited growth, off the film's composition, with solid C favoured", "600 °C": "etching", "625 to 650 °C": "etching; a dose converts or removes nearly all of the main solid within reach, so the amounts may depend on that assumed depth"}, "°C": [100, 150, 200, 250, 300, 350, 400], "Ni in a cycle": [0.05, 0.075, 0.51, 1.1, 1.2, 1.2, 1.6], "Al in a cycle": [0, 0.0086, 0.28, 0.66, 0.88, 0.8, 0.79], "Ni from the precursor alone, with no sink for its carbon": [0, 0, 0.029, 0.33, 0.5, 0.4, 0.4], "the same if its residues can form solids": [0, 0, 0.031, 0.41, 1.1, 0.3, 0.25], "Ni from the precursor alone, if its residues can form solids, and its carbon graphite, with no barrier": [0, 0.023, 0.021, 0.056, 0.14, 0.26, 0.21], "atoms a nm² in a cycle with longer doses of Ni(CO)4": {"400 °C": {"times as long": [1, 10, 100], "Ni": [1.6, 8.7, 48], "Al": [0.79, 0.57, 0.57]}}, "still_changing_in_the_last_cycle": "100, 150 to 175 and 300 to 325 °C", "earlier_cycles_that_did_grow_where_the_last_doesn't,_if_ten_or_more": {"150 °C": 17}, "C left in broken ligands by its first dose": [1.5, 1.6, 1.7, 1.9, 1.9, 1.8, 1.7], "at_150_°C_where_the_cycles_give_no_growth": {"left_on_each_nm2": {"Ni*": 12, "NiCl2*": 2.9, "Ni(CO)*": 1.9, "O*": 1.8}, "most_limiting_step": "Cl* + H* → HCl(g), in the dose and purge of H2. Its barrier on the bare face is 2.10 eV. Made ten times faster both ways, it raises the growth a few cycles later from 0.059 to 0.098, the most of 16 tried that pile up no residue. Over the last 20 of 200 more cycles the mean growth is 0.13 with that haste, and 0.02 without."}}, "rev-vdW-DF2, if every adsorbate crowds every other": {"50 to 100 °C": "no growth of NiAl, with solid C favoured", "125 to 325 °C": "no growth of NiAl, with solid C favoured; the precursor by itself deposits more if its residues can form Ni3C (which is unstable to its elements at 300 °C, and so stands for an impure film)", "350 to 375 °C": "unlimited growth, off the film's composition, with solid C favoured; the precursor by itself deposits more if its residues can form Ni3C (which is unstable to its elements at 300 °C, and so stands for an impure film)", "400 to 650 °C": "unlimited growth, off the film's composition"}, "rev-vdW-DF2, if a metal atom can join or leave the film with one halogen, as at a kink": {"50 to 75 °C": "no growth of NiAl, with solid C favoured", "100 °C": "no growth of NiAl, with solid C favoured; the precursor by itself deposits more if its residues can form Ni3C (which is unstable to its elements at 300 °C, and so stands for an impure film)", "125 to 175 °C": "unlimited growth, off the film's composition, with solid C favoured; the precursor by itself deposits more if its residues can form Ni3C (which is unstable to its elements at 300 °C, and so stands for an impure film)", "200 °C": "unlimited growth, off the film's composition, with solid C favoured", "225 to 250 °C": "unlimited growth, off the film's composition, with solid C favoured; the precursor by itself deposits more if its residues can form Ni3C (which is unstable to its elements at 300 °C, and so stands for an impure film)", "275 to 325 °C": "unlimited growth, off the film's composition, with solid C favoured", "350 to 400 °C": "unlimited growth, off the film's composition", "425 to 500 °C": "unlimited growth, off the film's composition, with solid Al2O3 favoured", "525 to 550 °C": "unlimited growth, off the film's composition", "575 to 650 °C": "unlimited growth, off the film's composition, with solid C favoured"}}, "one_simulated_cycle": {"about": "Cycle 100 of rev-vdW-DF2's simulation at 125 °C, on each nm². Only the largest amounts are given.", "doses": [{"dose": "Ni(CO)4", "gases_given_off_less_taken_up": {"CO(g)": 1.4, "Ni(CO)4(g)": -0.36, "H2(g)": 0.26}, "left_after_its_purge": {"Ni*": 12, "Cl*": 8.2, "O*": 3.9, "C*": 3.8, "H*": 2.0, "Ni(CO)*": 1.4}, "change_in_solids": {"Ni(s)": 0.35}}, {"dose": "AlCl3", "gases_given_off_less_taken_up": {"H2(g)": 0.22, "CO(g)": 0.0081, "[AlCl3]2(g)": -0.0058}, "left_after_its_purge": {"Ni*": 12, "Cl*": 8.4, "O*": 3.9, "C*": 3.8, "H*": 1.6, "Ni(CO)*": 1.4}, "change_in_solids": {"Ni(s)": 0.044}}, {"dose": "H2", "gases_given_off_less_taken_up": {"H2(g)": -0.49, "HCl(g)": 0.033, "CO(g)": 0.0076}, "left_after_its_purge": {"Ni*": 12, "Cl*": 8.2, "O*": 3.9, "C*": 3.8, "H*": 2.5, "Ni(CO)*": 1.4}, "change_in_solids": {"Ni(s)": -0.055}}]}, "simulated_window_up_to_400_°C": {"rev-vdW-DF2": "none", "r²SCAN+rVV10": "none", "optB88-vdW": "none", "RPBE": "none", "agreement": "No functional has one.", "rev-vdW-DF2, if every adsorbate crowds every other": "none", "rev-vdW-DF2, if the steps whose tops weren't found have no barrier": "none", "rev-vdW-DF2, if a metal atom can join or leave the film with one halogen, as at a kink": "none", "self-limited growth, without the window's other conditions": {"rev-vdW-DF2": "none", "r²SCAN+rVV10": "none", "optB88-vdW": "none", "RPBE": "175 to 225 °C"}}}